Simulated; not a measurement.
{"formula": "Bi6ZnO7(PO4)2", "space_group": "C2", "property": "point defect", "of": {"defect": "N on O's site", "site": ["O", "4c", 0.1754, 0.6945, 0.8462]}, "method": {"name": "HSE06 supercell at one k-point, with the atoms held where r²SCAN left them after a search in PBEsol, and corrected for its size", "program": "VASP 6.6.1, with our DFT code for the band gap and the permittivities, and pydefect 0.10.1 for the correction", "known_error": "Only two deep acceptors' levels were checked, which were 0.06 and 0.13 eV deeper than measured."}, "notes": ["Charges from +1 to −1 were calculated, in a supercell of 144 atoms whose images lie 11.2 Å apart. There, at one mean-value k-point, away from Γ, VASP relaxed eleven defect structures with PBEsol, and then, with r²SCAN, the best at each charge that the defect held. A relaxation stops, often at its first step in the second functional, once it is predicted to gain under 4 meV more in the first or 8 meV in the second, and that gain is counted. One that runs out of steps may have up to 50 meV left. The size correction (after Kumagai and Oba) uses a static permittivity of 20 to 38 by axis. Of three sites it is on the one that is lowest at a charge of −1, by 0.11 and 0.34 eV in PBEsol. Its other charges were started only there, and on another site its levels may differ. Of the 16 sites that O has, only three were calculated.", "Only the nearest neighbours are listed, so longer bonds may be left out.", "The remaining notes are on the crystal's structure and ground state.", "With spin–orbit coupling a gap in r²SCAN is usually too narrow, so it needn't be nearer the real one than the gap without."], "caution": "Some of these results are doubtful; see the notes after them.", "values": {"host_band_gap_eV": 4.06, "stable_charges": [1, 0, -1], "transition_levels": [{"charges": "+1/0", "above_valence_band_eV": 0.28, "below_conduction_band_eV": 3.78}, {"charges": "0/-1", "above_valence_band_eV": 1.29, "below_conduction_band_eV": 2.77}]}, "structure": {"cell": {"a": 15.232, "b": 5.456, "c": 17.123, "beta": 104.6}, "sites": [["Bi", "4c", 0.0219, 0, 0.4039], ["Bi", "4c", 0.0278, 0.543, 0.7444], ["Bi", "4c", 0.0709, 1.0072, 0.924], ["Bi", "4c", 0.0958, 0.5032, 0.0881], ["Bi", "4c", 0.1429, 0.0201, 0.244], ["Bi", "4c", 0.2083, 0.4855, 0.3904], ["Zn", "4c", 0.1893, 0.9761, 0.77], ["P", "4c", 0.1389, 0.4371, 0.5754], ["P", "4c", 0.2163, 0.4667, 0.8979], ["O", "2a", 0, 0.26, 0], ["O", "2a", 0, 0.7502, 0], ["O", "4c", 0.0229, 0.7373, 0.1612], ["O", "4c", 0.0327, 0.2333, 0.1595], ["O", "4c", 0.0516, 0.3837, 0.6044], ["O", "4c", 0.0688, 0.911, 0.7099], ["O", "4c", 0.0924, 0.7201, 0.3375], ["O", "4c", 0.0944, 0.2102, 0.3365], ["O", "4c", 0.1409, 0.2719, 0.5026], ["O", "4c", 0.1438, 0.7087, 0.5553], ["O", "4c", 0.1754, 0.6945, 0.8462], ["O", "4c", 0.176, 0.4502, 0.9706], ["O", "4c", 0.1808, 0.2386, 0.8438], ["O", "4c", 0.1795, -0.0239, 0.0835], ["O", "4c", 0.2063, 0.4034, 0.2646], ["O", "4c", 0.2222, 0.3598, 0.6449]], "relaxed_in": "r²SCAN", "starting_structure": "a calculated one from the Materials Project"}, "ground_state": {"method": "r²SCAN", "program": "our DFT code", "energy_above_hull_meV_per_atom": 0, "magnetic_order": "none"}, "notes_on_the_results": {"notes": ["VASP then ran HSE06 on three of the defect's structures and on the perfect cell, with the atoms held. Those are the states that were stable in r²SCAN or might become so, and the hybrid hasn't tested any other charge. The valence-band top is the perfect cell's highest level, moved by r²SCAN's step from its k-point to the true top, and the gap of 4.1 eV is HSE06's by our DFT code. These values leave out spin–orbit coupling, which narrows the ground state's gap by 0.39 eV.", "As the Fermi level rises through the gap, the defect's charge goes from +1 to 0, then −1. (+1/0) lies 0.28 eV above the valence-band top and 3.78 eV below the conduction-band bottom. (0/−1) lies 1.29 eV above the valence-band top and 2.77 eV below the conduction-band bottom.", "Counting from the valence-band top, the study from r²SCAN's energies, in the same gap, has (+1/0) at 0.55 eV; (0/−1) at 1.42 eV.", "At a charge of −1, it has 1 P at 1.62 Å, 1 Zn at 1.98 Å and 1 Bi at 2.36 Å, where O had 1 P at 1.56 Å and 1 Zn at 2.06 Å. At a charge of 0, with one unpaired electron and 67% of the atoms' spin on one N, it has 1 P at 1.65 Å and 1 Zn at 2.01 Å, where O had 1 P at 1.56 Å and 1 Zn at 2.06 Å. At a charge of +1, it has 1 P at 1.67 Å, 1 Zn at 2.02 Å and 1 Bi at 2.32 Å, where O had 1 P at 1.56 Å and 1 Zn at 2.06 Å, and lies 0.4 Å off the site.", "In the study in r²SCAN, the last hole at a charge of +1 is bound hardly more deeply, if at all, than one that traps itself in the perfect crystal, which gains 0.52 eV with its self-interaction avoided. So it may belong or pass to the host, and that charge may not be stable. In such a compound of Bi, HSE06's gap may be too wide as well as too narrow, and the levels' depths err with it.", "The remaining notes are on the crystal's structure and ground state.", "The ground state's band edges weren't searched for again with spin–orbit coupling, so its gap with that may be too wide.", "Without spin–orbit coupling, a wide gap in r²SCAN of an oxide of Bi is typically within about 10% of the measured edge of absorption."]}, "run_times": {"this_property": ["Our DFT code, r²SCAN single point, 2 runs (48 atoms): 20 s (25 k-points) and 49 s (80 k-points) on 16 vCPUs (AMD EPYC).", "Our DFT code, HSE06 single point with band energies (48 atoms, 12 k-points, bands at 5 k-points): 7.1 min on 32 vCPUs (AMD EPYC).", "Our DFT code, r²SCAN single point with band energies (48 atoms, 36 k-points, bands at 4 k-points): 28 s on 16 vCPUs (AMD EPYC).", "Our DFT code, r²SCAN DFPT Γ-point phonons, permittivity and Born charges with their ground state (48 atoms, 25 k-points, further k-points of its own for the field's response): 9.5 min on 16 vCPUs (AMD EPYC).", "pydefect, finite-size charge corrections, 12 runs: 3 to 4 s each on 4 vCPUs (AMD EPYC), summing to 42 s.", "Its runs, timed or not, include those on the perfect crystal, and the semilocal search for the defect's structures."]}}